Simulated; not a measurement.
{"formula": "Sm2O2S", "space_group": "P-3m1", "property": "orbital make-up of the electronic states", "method": {"name": "r²SCAN, with Löwdin's projections of the states", "program": "our DFT code", "known_error": "In our tests on 61 crystals, our DFT code and VASP agreed within 0.05 eV on a centre and 1 point on a share nine times in ten, but another choice of orbitals often changes a share by 10 to 60% of itself, and typically moves a centre by 0.1 eV, or by 0.3 for an early metal's d and 0.7 for a metal's p."}, "notes": ["Our DFT code projects the states on free atoms' orbitals, made orthogonal by Löwdin's method, and our own script averages over energy, so counts and shares are approximate.", "A shell's centre is the mean energy of the middle 80% of its filled states, over all its element's atoms, and its marks are the means around their 10% and 90% points. Its count includes its share of the bonds, so a formally empty shell has one too.", "What a shell has below the lowest energy that is counted, as in the 2s bands of N, O and F, is left out, so its count can be short.", "Energies are from the valence-band top, and states are counted down to −12 eV. A shell may have gaps between its marks, so its centre is a mean and needn't be a level. Weight in a distant band can pull a mark far out, and the centre too.", "The shares of the highest filled and the lowest empty state are means over any states that are degenerate with them. Those within 0.3 eV can differ, since a flatter band nearby can outweigh that state.", "The rest of the states lies in shells that aren't named, such as most elements' outer s, or in no orbital, as between the atoms. Most metals' empty p shells aren't projected on, so their neighbours' counts and shares take in part of that weight.", "The d shell of Sm is wide enough to take in part of the neighbours' states, so its weight in the filled states can be too high.", "The remaining notes are on the crystal's structure and ground state.", "Sm is calculated as trivalent, with its 4f electrons held in the core, so their moment and levels are left out. Its PAW file is pslibrary's, regenerated with an added f projector that was set by agreement with VASP.", "The gap in r²SCAN is usually too narrow, but the 4f levels that are left out, above all Pr's and Tb's, can really lie inside a wide gap, and make the real one narrower still."], "structure": {"cell": {"a": 3.9, "c": 6.737}, "sites": [["Sm", "2d", "1/3", "2/3", 0.2816], ["O", "2d", "1/3", "2/3", 0.6289], ["S", "1a", 0, 0, 0]], "relaxed_in": "r²SCAN", "starting_structure": "a measured one from the Crystallography Open Database"}, "values": {"filled_shells": {"Sm 5d": {"electrons_per_atom": 1.4, "centre_eV": -2.67, "lower_mark_eV": -5.9, "upper_mark_eV": -1.1}, "O 2p": {"electrons_per_atom": 4.9, "centre_eV": -2.37, "lower_mark_eV": -3.4, "upper_mark_eV": -1.0}, "S 3p": {"electrons_per_atom": 4.8, "centre_eV": -1.33, "lower_mark_eV": -2.9, "upper_mark_eV": -0.5}}, "shares_within_0.3_eV_of_the_valence_band_top_percent": {"S 3p": 78, "O 2p": 15, "Sm 5d": 6, "the rest": 2}, "shares_within_0.3_eV_of_the_conduction_band_bottom_percent": {"Sm 5d": 86, "O 2p": 10, "S 3p": 1, "the rest": 4}, "shares_of_the_highest_filled_state_percent": {"S 3p": 85, "O 2p": 12, "Sm 5d": 2, "the rest": 2}, "shares_of_the_lowest_empty_state_percent": {"Sm 5d": 89, "O 2p": 7, "the rest": 4}}, "ground_state": {"method": "r²SCAN", "program": "our DFT code", "energy_above_hull_meV_per_atom": 0, "magnetic_order_without_4f_moments": "none"}, "run_times": {"this_property": ["Our DFT code, r²SCAN single point with density of states (5 atoms, 256 k-points, 2,304-point k-mesh for the density of states): 15 s on 4 vCPUs (AMD EPYC)."]}}